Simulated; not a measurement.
{"material": "amorphous Zr₀.₉Ti₀.₁O₁.₂₂N₀.₅₂ on GaN", "family": "amorphous insulators on GaN and silicon carbide", "design": {"channel": "GaN", "host": "Zr", "guest": "Ti", "share": 0.1, "nitrogen": 0.3}, "what": "one cell of amorphous Zr₀.₉Ti₀.₁O₁.₂₂N₀.₅₂", "formula": "Ti4Zr34N20O46", "method": "Quenched from the melt with the learned potential PET-MAD, which also gave the vibrations, and relaxed with its cell in r²SCAN (our DFT code). The gap with vibrations is from one snapshot, so its difference from the gap at rest is noisy. A gap is at Γ. It passes over one filled level for every 20 anions, and up to as many empty ones that are spread over fewer than ten atoms. The optical permittivity is from r²SCAN in VASP.", "check_against_measurements": {"summary": "Barriers for holes were compared with 18 photoemission values from three groups, mostly of simple oxides on GaN. A change of insulator within one group's values was 0.63 eV off, against 1.03 eV for predicting no change, but among the metal oxides alone it was hardly better than predicting no change. Barriers for electrons failed the same check (1.6 eV off, no better than no change), and oxynitrides, the interface's own dipole and the other properties are unchecked.", "properties": {"barrier for holes": {"bar": "missed, with an error in a change of 0.63 eV, where 0.5 was allowed and predicting no change gives 1.03", "least_change_taken_as_resolved": "0.65 eV"}}, "failed": {"barrier for electrons": "an error in a change of 1.63 eV, against a bar of 0.50 and 1.60 for predicting no change"}}, "known_limit": "Against 12 measured cases on GaN and SiC, ten of this method's conduction edges were within about 0.8 eV, as often high as low. MgO's was about 3 eV too low, and that of an oxide of Al and Ti 1.5 eV too high. So a change in the barrier for electrons between insulators was no better than predicting none.", "caveats": ["By our own rule, a cell is partly crystallised if its cations' strongest Bragg peak is over half a perfect crystal's. Glassy ones have 0.15 to 0.4 of it, and some lie between.", "The hybrid's gaps of these glasses can miss those of real films by about 2 eV either way. Silica's is 9.9 eV against a measured 8.9 (Afanas'ev and Stesmans, 2000), and MgO's barriers on GaN are 2.3 eV for holes and 0.1 for electrons, against a measured 1.2 and 2.8 (Supardan and colleagues, 2019)."], "quench_ps": 14.4, "partly_crystallised": false, "density_g_cm3": 5.343, "optical_permittivity_zz": 5.925, "gap_ev": {"r2scan": 3.001, "hse06": 3.866, "dielectric_dependent_pbe0": 3.966, "dielectric_dependent_pbe0_with_vibrations": 3.641}, "cations": {"Ti": {"anions_around": 4.75, "median_bond_angstrom": 1.945}, "Zr": {"anions_around": 6.529, "median_bond_angstrom": 2.178}}, "largest_force_left_ev_angstrom": 0.062, "structure_from_learned_potential": {"lattice_angstrom": [[11.009, 0.0, 0.0], [0.0, 11.009, 0.0], [0.0, 0.0, 11.009]], "sites_fractional": [["O", 0.687, 0.7995, 0.489], ["Zr", 0.8451, 0.3052, 0.3662], ["Zr", 0.9358, 0.4664, 0.6847], ["Zr", 0.8725, 0.5958, 0.261], ["O", 0.5362, 0.7232, 0.8021], ["O", 0.9799, 0.1067, 0.7001], ["O", 0.8842, 0.0179, 0.1043], ["Zr", 0.6807, 0.474, 0.5468], ["Zr", 0.9018, 0.9429, 0.7948], ["Zr", 0.4488, 0.7425, 0.6386], ["O", 0.113, 0.2073, 0.4849], ["N", 0.2011, 0.4035, 0.2587], ["Zr", 0.2465, 0.4236, 0.855], ["Zr", 0.8292, 0.4231, 0.9682], ["O", 0.2835, 0.4088, 0.5201], ["O", 0.6958, 0.772, 0.961], ["O", 0.2452, 0.9927, 0.0231], ["O", 0.0857, 0.0011, 0.2588], ["Zr", 0.5763, 0.671, 0.3615], ["O", 0.7647, 0.8104, 0.7463], ["Zr", 0.3095, 0.0114, 0.7965], ["Ti", 0.6515, 0.9497, 0.5557], ["O", 0.7277, 0.5686, 0.3827], ["O", 0.7626, 0.8934, 0.2692], ["N", 0.6417, 0.3319, 0.3994], ["Zr", 0.0289, 0.2205, 0.8477], ["O", 0.0254, 0.0394, 0.906], ["Zr", 0.1445, 0.4937, 0.4212], ["O", 0.9677, 0.7574, 0.1776], ["Zr", 0.8622, 0.7715, 0.5627], ["N", 0.4558, 0.0532, 0.8977], ["O", 0.4547, 0.8115, 0.9982], ["Zr", 0.3296, 0.6912, 0.9142], ["N", 0.1866, 0.1991, 0.1223], ["O", 0.111, 0.3535, 0.7206], ["N", 0.5974, 0.4626, 0.7189], ["N", 0.5151, 0.5907, 0.5248], ["Zr", 0.812, 0.8449, 0.0951], ["O", 0.6529, 0.9678, 0.0621], ["O", 0.7366, 0.678, 0.1684], ["N", 0.6638, 0.2953, 0.9866], ["Zr", 0.0638, 0.8303, 0.3239], ["Zr", 0.611, 0.975, 0.2469], ["O", 0.9752, 0.5366, 0.0907], ["O", 0.8865, 0.5612, 0.8513], ["N", 0.6583, 0.1683, 0.2145], ["Ti", 0.3112, 0.7333, 0.3949], ["O", 0.9769, 0.4588, 0.3577], ["O", 0.4596, 0.8122, 0.4544], ["Ti", 0.542, 0.2098, 0.3474], ["O", 0.4287, 0.0391, 0.1778], ["N", 0.1514, 0.607, 0.8635], ["Zr", 0.2476, 0.2461, 0.6315], ["N", 0.418, 0.546, 0.9976], ["O", 0.8433, 0.139, 0.4287], ["N", 0.2182, 0.7414, 0.067], ["O", 0.5197, 0.7976, 0.2201], ["N", 0.8233, 0.398, 0.184], ["N", 0.3772, 0.3403, 0.7366], ["Zr", 0.5356, 0.4028, 0.8876], ["N", 0.2708, 0.8773, 0.327], ["N", 0.2994, 0.0641, 0.6176], ["O", 0.1039, 0.3683, 0.9602], ["O", 0.8494, 0.3719, 0.5489], ["O", 0.9397, 0.8199, 0.947], ["Zr", 0.6436, 0.364, 0.1705], ["Zr", 0.3842, 0.9968, 0.4713], ["Zr", 0.0415, 0.3601, 0.1413], ["Zr", 0.1534, 0.6952, 0.6958], ["N", 0.5268, 0.9261, 0.6675], ["O", 0.378, 0.6083, 0.3031], ["Zr", 0.3389, 0.8726, 0.1393], ["Zr", 0.3613, 0.1491, 0.0432], ["O", 0.9279, 0.2343, 0.0191], ["Zr", 0.5887, 0.9137, 0.8674], ["O", 0.5552, 0.5303, 0.2031], ["Zr", 0.9755, 0.0765, 0.5218], ["O", 0.2694, 0.7489, 0.5593], ["N", 0.5676, 0.0466, 0.4308], ["O", 0.7513, 0.029, 0.8664], ["Zr", 0.7489, 0.1292, 0.038], ["O", 0.2854, 0.8257, 0.7814], ["O", 0.0728, 0.5624, 0.5931], ["Zr", 0.0667, 0.0611, 0.0895], ["N", 0.8057, 0.5983, 0.6289], ["O", 0.0159, 0.9044, 0.4812], ["O", 0.1531, 0.6631, 0.3617], ["O", 0.0046, 0.805, 0.6983], ["O", 0.2154, 0.173, 0.8232], ["O", 0.8202, 0.9684, 0.6024], ["Zr", 0.3702, 0.4674, 0.1724], ["O", 0.9247, 0.709, 0.4009], ["O", 0.4515, 0.3071, 0.2118], ["O", 0.3657, 0.329, 0.9832], ["Zr", 0.7141, 0.6376, 0.7981], ["Zr", 0.0518, 0.6846, 0.0036], ["Ti", 0.4142, 0.4737, 0.6329], ["N", 0.6691, 0.5283, 0.9591], ["N", 0.3408, 0.5864, 0.7285], ["O", 0.0015, 0.2342, 0.2686], ["Zr", 0.577, 0.6623, 0.0598], ["O", 0.3572, 0.1669, 0.3928], ["O", 0.8816, 0.3329, 0.8079], ["Zr", 0.196, 0.214, 0.3089]]}, "structure_after_r2scan": {"lattice_angstrom": [[10.999, -0.162, -0.332], [-0.162, 11.346, -0.431], [-0.332, -0.431, 10.759]], "sites_fractional": [["O", 0.6719, 0.7865, 0.4827], ["Zr", 0.8638, 0.3176, 0.3615], ["Zr", 0.9499, 0.4591, 0.6976], ["Zr", 0.8564, 0.5983, 0.2605], ["O", 0.5655, 0.698, 0.7614], ["O", 0.9844, 0.1023, 0.7096], ["O", 0.8348, 0.0699, 0.1013], ["Zr", 0.6777, 0.4619, 0.536], ["Zr", 0.9118, 0.9441, 0.7937], ["Zr", 0.4404, 0.7245, 0.6231], ["O", 0.1222, 0.1956, 0.4942], ["N", 0.2173, 0.4178, 0.2804], ["Zr", 0.2669, 0.4824, 0.8578], ["Zr", 0.8331, 0.4126, 0.9785], ["O", 0.2822, 0.3868, 0.5213], ["O", 0.7187, 0.7465, 0.9652], ["O", 0.2815, 0.952, 0.9703], ["O", 0.0344, 0.9602, 0.189], ["Zr", 0.5667, 0.6535, 0.3504], ["O", 0.7729, 0.7995, 0.7459], ["Zr", 0.3449, 0.0125, 0.8058], ["Ti", 0.6483, 0.9401, 0.5514], ["O", 0.7312, 0.5674, 0.3963], ["O", 0.763, 0.9067, 0.2658], ["N", 0.6536, 0.3191, 0.3772], ["Zr", 0.0473, 0.2194, 0.8518], ["O", 0.014, 0.0642, 0.9345], ["Zr", 0.1669, 0.527, 0.4358], ["O", 0.9305, 0.7474, 0.168], ["Zr", 0.8386, 0.7408, 0.5675], ["N", 0.4903, 0.089, 0.9187], ["O", 0.4842, 0.7935, 0.9587], ["Zr", 0.3049, 0.752, 0.9504], ["N", 0.211, 0.1431, 0.1574], ["O", 0.1214, 0.3579, 0.7468], ["N", 0.6032, 0.437, 0.7031], ["N", 0.5116, 0.5695, 0.5163], ["Zr", 0.8224, 0.8832, 0.0973], ["O", 0.6432, 0.9363, 0.0553], ["O", 0.7052, 0.6666, 0.1963], ["N", 0.6919, 0.2868, 0.9727], ["Zr", 0.0451, 0.8276, 0.3175], ["Zr", 0.587, 0.9426, 0.2348], ["O", 0.9664, 0.5412, 0.0963], ["O", 0.8992, 0.5562, 0.8684], ["N", 0.5884, 0.1601, 0.1776], ["Ti", 0.2958, 0.7435, 0.3506], ["O", 0.9946, 0.4758, 0.3512], ["O", 0.4383, 0.8017, 0.4495], ["Ti", 0.5379, 0.1942, 0.3478], ["O", 0.4095, 0.0095, 0.1927], ["N", 0.152, 0.6431, 0.8599], ["Zr", 0.252, 0.2378, 0.6509], ["N", 0.3852, 0.5779, 0.9968], ["O", 0.8599, 0.15, 0.3931], ["N", 0.1869, 0.7695, 0.0936], ["O", 0.5147, 0.7772, 0.2176], ["N", 0.8121, 0.4001, 0.1876], ["N", 0.3775, 0.3566, 0.7608], ["Zr", 0.5527, 0.3717, 0.8689], ["N", 0.2427, 0.9001, 0.3424], ["N", 0.309, 0.0641, 0.629], ["O", 0.1953, 0.4253, 0.0294], ["O", 0.8629, 0.3688, 0.5469], ["O", 0.9476, 0.837, 0.9443], ["Zr", 0.6287, 0.3537, 0.1702], ["Zr", 0.3806, 0.9947, 0.4765], ["Zr", 0.0619, 0.4068, 0.1662], ["Zr", 0.1558, 0.7079, 0.6872], ["N", 0.5284, 0.9171, 0.6708], ["O", 0.37, 0.6092, 0.2881], ["Zr", 0.2294, 0.9512, 0.1523], ["Zr", 0.3985, 0.1572, 0.0833], ["O", 0.9869, 0.2842, 0.0258], ["Zr", 0.6156, 0.8663, 0.8494], ["O", 0.5421, 0.5108, 0.2001], ["Zr", 0.9669, 0.085, 0.5193], ["O", 0.2546, 0.6946, 0.5187], ["N", 0.572, 0.0324, 0.4253], ["O", 0.7535, 0.0038, 0.8618], ["Zr", 0.6709, 0.1134, 0.9993], ["O", 0.3012, 0.8216, 0.7555], ["O", 0.0749, 0.5521, 0.5986], ["Zr", 0.0094, 0.1226, 0.1218], ["N", 0.8106, 0.5806, 0.639], ["O", 0.0278, 0.9371, 0.4633], ["O", 0.1374, 0.6674, 0.3205], ["O", 0.0028, 0.8074, 0.6802], ["O", 0.2262, 0.164, 0.8313], ["O", 0.815, 0.9657, 0.5971], ["Zr", 0.3548, 0.4626, 0.1537], ["O", 0.9263, 0.7178, 0.4077], ["O", 0.4098, 0.2884, 0.2517], ["O", 0.4523, 0.3343, 0.0356], ["Zr", 0.723, 0.6164, 0.8054], ["Zr", 0.0269, 0.6903, 0.0006], ["Ti", 0.4179, 0.4631, 0.6286], ["N", 0.6619, 0.5137, 0.9547], ["N", 0.3373, 0.5831, 0.7077], ["O", 0.0259, 0.2571, 0.2658], ["Zr", 0.57, 0.6558, 0.0521], ["O", 0.3773, 0.1669, 0.4289], ["O", 0.8977, 0.3303, 0.8115], ["Zr", 0.2329, 0.2461, 0.3348]]}, "run_times": ["r²SCAN and HSE06 on the channel's crystal in our DFT code (4 atoms): 11 s on 16 vCPUs (Intel Xeon).", "melt, quench and vibrations of the glass with PET-MAD, 6 runs (104 atoms): 777 to 2,066 s each on 4 vCPUs (AMD EPYC, Intel Xeon).", "r²SCAN relaxation of the glass in our DFT code, 6 runs (104 atoms): 247 to 752 s each on 16 vCPUs (AMD EPYC, Intel Xeon).", "levels of the glass in our DFT code, once with HSE06 and twice with dielectric-dependent PBE0, 6 runs (104 atoms): 214 to 901 s each on 16 vCPUs (AMD EPYC, Intel Xeon).", "melt and quench of the insulator on the channel with PET-MAD, 10 runs (285 atoms): 660 to 2,384 s each on 16 vCPUs (AMD EPYC, Intel Xeon).", "r²SCAN relaxation of the stack in our DFT code, 10 runs (375 atoms): 342 to 733 s each on 16 vCPUs (AMD EPYC, Intel Xeon)."]}